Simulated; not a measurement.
{"formula": "Mn3B7O13Br", "space_group": "F-43c", "property": "electronic permittivity and Born charges", "method": {"name": "HSE06 perturbation theory, with the ions held, on the structure from r²SCAN+U (U = 1.7 eV on Mn), in its magnetic order and averaged over that order's domains", "program": "dft", "known_error": "In our tests of HSE06 on 15 magnetic insulators, beside four in which it gave no value or didn't finish, the electronic permittivity was typically 6% from the measured one, and no crystal's mean error was much over 10%, except in two compounds of Eu, whose values were 20 and 51% too high."}, "notes": ["The indices and the reflectance, at normal incidence, hold well below the gap and above the vibrations, and the polarisability is by Clausius and Mossotti's relation.", "Tensors have x along a and y in the plane of a and b, and a Born tensor is that of the atom at its site's listed position, with a row for each direction of the field. An element's sites are numbered in the structure's order.", "The remaining notes are on the crystal's structure and ground state.", "A real form can lie above another if it is made at high pressure or temperature. DFT can also misrank two forms, as r²SCAN puts rutile above anatase, and hcp Co above bcc.", "In our tests on oxides of divalent Mn or Ni, the gap in r²SCAN with a U was mostly too narrow, by up to 1.8 eV.", "r²SCAN+U can choose the wrong magnetic order, or give one to a crystal that really has none."], "caution": "Some of these results are doubtful; see the notes after them.", "structure": {"cell": {"a": 12.272}, "sites": [["Mn", "24c", 0, 0.25, 0.25], ["B", "24d", 0.25, 0, 0], ["B", "32e", 0.0796, 0.0796, 0.0796], ["O", "8a", 0, 0, 0], ["O", "96h", 0.0219, 0.0943, 0.1799], ["Br", "8b", 0.25, 0.25, 0.25]], "relaxed_in": "r²SCAN+U (U = 1.7 eV on Mn)", "starting_structure": "a calculated one from the Materials Project"}, "values": {"electronic_permittivity": 3.2, "refractive_index": 1.79, "principal_refractive_indices": [1.788, 1.788, 1.788], "birefringence": 0.0, "reflectance_below_the_gap": 0.08, "electronic_polarisability_Å3_per_formula_unit": 23.3, "electronic_permittivity_tensor": [[3.2, 0, 0], [0, 3.2, 0], [0, 0, 3.2]], "born_charges_e": [{"site": "Mn", "mean": 2.49, "tensor": [[2.43, 0, 0], [0, 2.52, 0], [0, 0, 2.52]]}, {"site": "B1", "mean": 2.49, "tensor": [[2.71, 0, 0], [0, 2.39, 0.11], [0, -0.11, 2.39]]}, {"site": "B2", "mean": 2.55, "tensor": [[2.55, 0.04, 0.11], [0.11, 2.55, 0.04], [0.04, 0.11, 2.55]]}, {"site": "O1", "mean": -2.09}, {"site": "O2", "mean": -1.81, "tensor": [[-1.33, -0.16, 0.43], [-0.09, -1.96, 0.09], [0.5, 0.13, -2.15]]}, {"site": "Br", "mean": -1.27}]}, "ground_state": {"method": "r²SCAN+U", "program": "dft", "energy_above_hull_meV_per_atom": 8, "magnetic_order": "antiferromagnetic"}, "notes_on_the_results": {"notes": ["The structure's stability wasn't tested in HSE06. In r²SCAN+U a vibration at Γ is imaginary, at 46i cm⁻¹.", "The remaining notes are on the crystal's structure and ground state.", "The crystal lies 8 meV per atom above another structure of this formula, one from the Materials Project in space group Pca2_1."]}, "run_times": {"this_property": ["HSE06 single point (48 atoms, 2×2×2 k-mesh, spin-polarised): 46 s on 16 vCPUs (AMD EPYC).", "HSE06 DFPT permittivity and Born charges with their ground state (48 atoms, 2×2×2 k-mesh, further k-points of its own for the field's response, spin-polarised): 13 min on 32 vCPUs (AMD EPYC).", "Together these used 6.9 vCPU-hours."]}}